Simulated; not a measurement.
{"formula": "MoFe4Cu", "space_group": "F-43m", "property": "relaxed structure and formation energy", "method": {"name": "r²SCAN", "program": "dft", "known_error": "On magnetic metals in our tests, it missed measured formation enthalpies by 0.08 eV per atom and volumes by 2% on average. Its competing phases and elements may have used any of our builds. Put on one zero, their energies agreed within 0.13 meV per atom in nine of ten, but about one magnetic run in fifty ended in another state."}, "notes": ["A learned potential took the relaxation's first steps, and DFT finished it. No distortion of lower symmetry was looked for, except any that an order of spins or orbitals brings, so the crystal may be unstable against one.", "The hull is built from a list of measured and predicted phases of these elements, in the same method. Most of those were relaxed by a learned potential and then loosely by DFT, which in a few left the potential's cell as it was.", "In our tests the cohesive energies of 22 transition metals missed by 0.4 eV per atom on average, and a compound carries its elements' errors in proportion.", "The states at the Fermi level are averaged over about 0.1 eV.", "The formation energy is relative to bcc Mo, ferromagnetic bcc Fe and fcc Cu.", "Our list of phases has no other structure of this formula, so none was compared.", "r²SCAN puts the magnetic metals Cr, Fe and Co too low in energy beside many of their compounds, so one that has been made can seem unstable, most of all where that element is among its competing phases. In our tests, the formation energies of CoSb, Co₂P, Zr₂Co, HfCo₂, FeGe, FeSi and Cr₃Si lay about 0.1 to 0.2 eV per atom above measured ones, but those of Pt's alloys with Cr or Fe (CrPt₃, FePt, FePt₃ and Fe₃Pt) lay about as far below.", "r²SCAN can give a metal moments that are too large, or that the real one lacks, and can choose the wrong order."], "values": {"formation_energy_eV_per_atom": 0.219, "energy_above_hull_meV_per_atom": 219, "cohesive_energy_eV_per_atom": 4.48, "band_gap_eV": 0.0, "states_at_fermi_level_per_eV_per_atom": 0.37, "unenhanced_sommerfeld_coefficient_mJ_per_K2_per_mol_of_atoms": 0.87, "density_g_per_cm3": 8.66, "volume_Å3_per_atom": 12.24, "magnetic_order": "ferrimagnetic", "kind_of_order_is_decided_in_this_method": true, "net_moment_μB_per_formula_unit": 7.19, "dimensions_of_bonding": 3, "is_polar": false, "nearest_neighbours_Å": {"Fe–Fe": 2.34, "Fe–Cu": 2.75, "Mo–Fe": 2.76}, "neighbours": {"Mo": "12 Fe at 2.76 Å and 4 Cu at 2.88 Å", "Fe": "6 Fe (3 at 2.34 and 3 at 2.36 Å), 3 Cu at 2.75 Å and 3 Mo at 2.76 Å [icosahedron]", "Cu": "12 Fe at 2.75 Å and 4 Mo at 2.88 Å"}, "lowest_mixture_of_other_formulas": [{"formula": "Fe", "share_of_atoms": 0.667}, {"formula": "Cu", "share_of_atoms": 0.167}, {"formula": "Mo", "share_of_atoms": 0.167}], "energy_above_that_mixture_meV_per_atom": 219}, "structure": {"cell": {"a": 6.648}, "sites": [["Mo", "4a", 0, 0, 0], ["Fe", "16e", 0.6245, 0.6245, 0.6245], ["Cu", "4c", 0.25, 0.25, 0.25]], "relaxed_in": "r²SCAN", "before_relaxation": {"source": "a calculated one from the Alexandria database", "space_group": "F-43m", "cell": {"a": 6.628}, "sites": [["Mo", "4a", 0, 0, 0], ["Fe", "16e", 0.6245, 0.6245, 0.6245], ["Cu", "4c", 0.25, 0.25, 0.25]]}}, "run_times": {"relaxation_and_ground_state": ["The learned potential PET-OMat, first guess at the structure, which DFT may not use (6 atoms): 10 s on 4 vCPUs (AMD EPYC).", "r²SCAN single point, 2 runs (6 atoms, spin-polarised): 17 s (5×5×5 k-mesh) and 23 s (8×8×8 k-mesh, light settings) on 4 vCPUs.", "r²SCAN relaxation (6 atoms, 8×8×8 k-mesh, spin-polarised, 7 steps): 19 s on 4 vCPUs (AMD EPYC).", "r²SCAN relaxation (12 atoms, 256 k-points, spin-polarised, 8 steps): 29 s on 16 vCPUs (AMD EPYC).", "r²SCAN single point, 13 runs: from 6 s (6 atoms, 9×9×9 k-mesh, light settings) to 51 s (12 atoms, 432 k-points, spin-polarised, light settings) on 4 vCPUs, summing to 5.3 min.", "r²SCAN single point, 5 runs (12 atoms, spin-polarised): from 12 s to 25 s (both of those: 432 k-points, light settings) on 16 vCPUs (AMD EPYC), summing to 92 s.", "r²SCAN single point with band energies (6 atoms, 11×11×11 k-mesh, bands at 108 k-points, spin-polarised): 26 s on 4 vCPUs (AMD EPYC).", "Together these used 60 vCPU-minutes."]}}